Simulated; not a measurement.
{"formula": "Li2GeVO5", "space_group": "P4/nmm", "property": "magnetic ordering temperature, exchange couplings and magnons", "method": {"name": "r²SCAN+U (U = 1 eV on V) fit to collinear orders' energies, with a classical Monte Carlo", "program": "The DFT code and UppASD 6.0.2", "known_error": "On oxides and fluorides with a U it was mostly too low, and came within a quarter of the measured ordering temperature for 7 of 9 in our first test but only 1 of 11 in a second, where it gave 0.1 to 2 times the measured one, and it was far too high for a ferromagnetic iodide."}, "notes": ["These values belong to the calculated collinear order, which may well not be the real one, and another order would have others.", "The couplings are from the energies of collinear orders, with the relaxed crystal held. 14 runs were made, in cells of up to 36 atoms. The k-meshes have 24 to 48 points.", "The Curie–Weiss temperature is much rougher than an ordering temperature, and can have the wrong sign where couplings compete.", "A coupling's neighbours are the number of such pairs that an atom of its first site has, on average.", "With the same couplings, quantum spins S would have mean-field and Curie–Weiss temperatures (S + 1)/S times as large as these classical ones.", "With a U the couplings and magnons may still be too strong. Classical spins order too low, which can hide that in the temperature.", "The remaining notes are on the crystal's structure and ground state.", "r²SCAN+U can choose the wrong magnetic order, or give one to a crystal that really has none.", "A U can give moments to a compound with one d electron that really has none, as it does the metal SrVO₃, and VO₂, whose ions really pair."], "caution": "The crystal's structure or ground state is in some doubt; see the notes after the results.", "structure": {"origin_choice": 2, "cell": {"a": 6.508, "c": 4.511}, "sites": [["Li", "4d", 0, 0, 0], ["Ge", "2b", 0.75, 0.25, 0.5], ["V", "2c", 0.25, 0.25, 0.4046], ["O", "2c", 0.25, 0.25, 0.7672], ["O", "8i", 0.25, 0.5356, 0.2655]], "relaxed_in": "r²SCAN+U (U = 1 eV on V)", "starting_structure": "a calculated one from the Materials Project"}, "values": {"neel_temperature_K": 1.4, "mean_field_temperature_K": 2.3, "curie_weiss_temperature_K": -0.53, "model_keeps_the_order": true, "magnon_bandwidth_meV": 1.6, "fastest_magnon_speed_km_per_s": 1.1, "mean_spins_with_what_they_induce_μB": {"V": 1.0}, "chief_couplings": [{"pair": "V–V", "distance_Å": 4.51, "neighbours": 2, "spins": "parallel", "J_meV": 0.01}, {"pair": "V–V", "distance_Å": 4.68, "neighbours": 4, "spins": "half opposed", "J_meV": 0.08}, {"pair": "V–V", "distance_Å": 5.87, "neighbours": 4, "spins": "half opposed", "J_meV": 0.03}, {"pair": "V–V", "distance_Å": 6.51, "neighbours": 4, "spins": "opposed", "J_meV": -0.14}, {"pair": "V–V", "distance_Å": 7.92, "neighbours": 8, "spins": "opposed", "J_meV": 0.0}]}, "measured": ["The measured magnetic order is antiferromagnetic, in a columnar pattern (quoted by Tsirlin et al., arXiv:0801.1434, 2008).", "A real order can be non-collinear, or repeat over a longer distance than any of the few arrangements that are calculated.", "Measured: Néel temperature 2.1 K."], "ground_state": {"method": "r²SCAN+U", "program": "dft", "energy_above_hull_meV_per_atom": 3, "magnetic_order": "antiferromagnetic", "kind_of_order_is_decided_in_this_method": false}, "notes_on_the_results": {"notes": ["They are fitted to E = −Σ J e·e over pairs of unit vectors, so a positive J favours parallel spins. There are 5 couplings, out to 7.9 Å, which take in those of longer bonds. The fit has no separate term for one bond within that reach. The fit misses the energies by 0.00 meV per spin, where those energies span 0.78 meV per spin.", "All of one atom's couplings add up to: V +0.60 meV. In such a sum each counts as positive where it favours this order. In the model, parallel spins lie 0.37 meV per spin above this order, with the structure held.", "In the model this order is stable against every small turn, so no spiral, canting or other order lies lower.", "The magnons are from linear spin-wave theory without anisotropy. The lowest branch's long waves travel at up to 0.75 km/s. Another branch, with little or no gap, reaches 1.1 km/s, by the same theory in our own scripts. The second is taken as the magnons' speed.", "The remaining notes are on the crystal's structure and ground state.", "The magnetic order is undecided, since the lowest states are too close to rank with confidence.", "The gap depends on the order: in r²SCAN+U and on the same k-points, another state, with a net moment of 1.0 μB per formula unit, has a gap that is 0.28 eV narrower."]}, "run_times": {"this_property": ["r²SCAN+U single point, 12 runs (spin-polarised): from 12 s (18 atoms, 48 k-points) to 44 s (36 atoms, 3×3×3 k-mesh) on 4 vCPUs (AMD EPYC), summing to 5.4 min.", "r²SCAN+U single point, 2 runs (36 atoms, 24 k-points, spin-polarised): 10 to 11 s each on 16 vCPUs (AMD EPYC).", "UppASD, classical Heisenberg Monte Carlo temperature scan with the model's ground state and spin waves (4 spins and 44 couplings per cell, supercells of some thousands of spins): 25 s on 16 vCPUs (AMD EPYC).", "Together these used 34 vCPU-minutes."]}}